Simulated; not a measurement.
{"formula": "SiSe2", "space_group": "Ibam", "property": "a U for most anions' p and metals' d shells, and the gap", "method": {"name": "ACBN0, starting from the crystal as relaxed in r²SCAN+rVV10", "program": "Octopus 16.4; Quantum ESPRESSO 7.5", "run_in": "PBEsol+U by ACBN0", "as_run": ["Octopus calculated a U, less its J, for each shell below, from its own orbitals and occupations by ACBN0, self-consistently in PBEsol, without spin or spin–orbit coupling and with no atom moved."], "by_quantity": ["band gap: PBEsol with ACBN0's U's"], "in_general": "ACBN0 gives most anions' p shells and most metals' filled or filling d shells a U, from their Hartree–Fock energy, self-consistently in PBEsol without spin–orbit coupling. Its orbitals aren't orthogonalised, which can change gaps by 1 eV. A magnet starts from its ground state's order, and its orbitals' states aren't searched. On 67 crystals, four magnetic, our tests missed measured gaps by 0.5 eV on average, and by up to 2.4. Octopus calculates the U's and the bands, and Quantum ESPRESSO checks the gap with the same U's. Our own scripts read the gaps from them."}, "notes": ["Octopus calculated a U, less its J, for each shell below, from its own orbitals and occupations by ACBN0, self-consistently in PBEsol, without spin or spin–orbit coupling and with no atom moved.", "Hubbard U: Se 4p 4.17 eV. No other shell gets one. A state counts towards a U by its share on that shell, so the U is smaller, often by half, where the shell's band mixes with another.", "The band edges were sought on the k-mesh, and at the ground state's own edges and nearest valleys."], "structure": {"cell": {"a": 5.999, "b": 9.57, "c": 5.849}, "sites": [["Si", "4a", 0, 0, 0.25], ["Se", "8j", 0.2146, 0.1244, 0]], "relaxed_in": "r²SCAN+rVV10", "starting_structure": "a measured one from the Crystallography Open Database"}, "values": {"band_gap_by_ACBN0_in_eV": 2.31, "mean_U_of_the_most_electronegative_anion's_p_shell_by_ACBN0_in_eV": 4.2}, "notes_on_the_results": {"notes": ["Band gap: those U's give 2.31 eV (Quantum ESPRESSO, which checks it, gives 2.34 eV). It is indirect, and the least direct one is 2.61 eV. In plain PBEsol, on the same structure, the gap is 1.63 eV."]}, "run_times": {"this_calculation": ["Octopus, PBEsol ACBN0 self-consistent DFT+U ground state with a second run without U (6 atoms, 4×4×4 k-mesh, 38×36×38 real-space grid): 11 min on 16 vCPUs (Intel Xeon)."]}}